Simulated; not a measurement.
{"material": "perovskite SrSnO₃, stress-free", "wanted": "its permittivity, soft modes and gap, as a capacitor's dielectric", "series": ["perovskite SrMO₃, stress-free: M changes", "perovskite ASnO₃, stress-free: A changes"], "method": "Plane-wave PAW DFT in VASP 6.6.1 (a patched build, r10), at 0 K and without spin, in a neutral periodic cell, Sr₄Sn₄O₁₂. It has a cutoff of 600 eV, mostly the GW potentials, a correction for Pulay stress, and 16 k-points, moved a quarter of a step off Γ. The learned potential PET-MAD searched for distortions from 34 shaken starts, and PBEsol relaxed its lowest minimum. Each functional relaxed the atoms and the lattice itself, and went on downhill wherever a vibration at Γ was unstable, alone or with a strain, whose stiffness was taken from the learned potential. So only distortions with this cell's period were tried. Force constants are by central differences: along all 57 directions in PBEsol, and along the soft and polar ones (11 in r²SCAN+rVV10 and 11 in the LDA) in the others, with PBEsol's between the rest. Optical permittivities and Born charges are by perturbation theory, which VASP doesn't have for meta-GGAs. So each permittivity that is labelled r²SCAN+rVV10 has that functional's structure and forces, but PBEsol's optical part and Born charges on that structure. For fields of 1 MV/cm, the atoms are relaxed at fixed strain under the field's forces on their zero-field Born charges, with the symmetry that the field leaves. Gaps are on a finer mesh through Γ. A hybrid's is for the r²SCAN+rVV10 structure, as PBEsol's gap there plus the hybrid's change from it on a coarse mesh. The dielectric-dependent hybrid is PBE0 with its share of exact exchange set to 1 over PBEsol's mean optical permittivity there.", "definitions": "Permittivities are relative and at fixed strain, for one domain with classical ions at 0 K, and have no part from moving walls, hopping defects or carriers. a, b and c are the conventional axes of the ideal perovskite structure, as this cell deforms them. Where it shears them, values along a, b and c are along the three perpendicular directions that lie nearest to them. A mean is a third of the trace. A numerical range is for every force constant being 0.1 eV/Å² stiffer or softer, and a permittivity is given as over a value where a direction that carries a dipole is too flat to resolve. The permittivity between two fields is the change in electric displacement over the change in field, each applied to the relaxed cell. An axis's soft mode is the lowest transverse vibration that gives at least a tenth of the ions' permittivity along it, or else the one that gives most. Where several give about a tenth, a slight change in the forces can change which that is. A negative frequency is an imaginary one. A polar distortion is one that allows a polarisation which the ions on their ideal sites wouldn't, and may be only a dopant's off-centring. Shifts are from the nearest ideal sites, less the anions' mean shift. Their polarisation has no part from the electrons, and includes that of the atoms that move around a dopant or vacancy, which isn't ferroelectricity. Space groups hold within 0.012 Å, and coordinations are Hoppe's effective ones. A cell's framework is the bonds of the cations on Sn's sites, up to 1.3 times each one's mean length. The cell counts as its phase while it keeps most of the ideal framework's bonds, gains few others, and keeps roughly its shape, so it may be tilted, distorted, or rebuilt around a dopant.", "known_errors": ["Against measurements, where the first method is judged by marks that were set beforehand. In these checks alone, a cell with any polar distortion counts as having a 1/ε of 0, since none of the measured crystals is ferroelectric.", "1/ε of zirconates, hafnates, scandates and like perovskites at room temperature, in r²SCAN+rVV10, PBEsol and the LDA: 22 values are off by a mean 10%, 13% and 11%, or with signs −2.5%, −8% and −2.3% (mark 20%). That passes.", "1/ε between undoped oxides or their axes, in r²SCAN+rVV10, PBEsol and the LDA: 20 changes are off by 23%, 24% and 26% of their mean size (mark 50%); the sign is right in 20, 20 and 20 of 20 (mark 80%). That passes. Scored again afterwards, with each polar cell's own permittivity: 20 changes are off by 24%, 26% and 26% of their mean size; the sign is right in 20, 19 and 20 of 20.", "The permittivity in a field has no check against measurements for such oxides.", "Undoped oxides' soft modes at room temperature, in r²SCAN+rVV10, PBEsol and the LDA: 11 values are off by a mean 17%, 27% and 15%, or with signs −14%, −27% and −9% (mark 15%). That misses.", "Undoped oxides' lattice constants at room temperature, in r²SCAN+rVV10, PBEsol and the LDA: 12 values are off by a mean 0.2%, 0.3% and 1.2%, or with signs −0.2%, −0.3% and −1.2% (mark 0.5%). That passes.", "Undoped oxides' optical permittivity, which for the first method is PBEsol's on its structure, in r²SCAN+rVV10, PBEsol and the LDA: 7 values are off by a mean 15%, 16% and 15%, or with signs 15%, 16% and 15% (mark 10%). That misses.", "Undoped oxides' gaps, mostly optical ones, in HSE06, the dielectric-dependent hybrid, r²SCAN+rVV10, PBEsol and the LDA: 18 values are off by a mean 8%, 6%, 29%, 42% and 40%, or with signs −2.6%, 3.0%, −29%, −42% and −40% (mark 10%); 11 changes are off by 38%, 20%, 38%, 48% and 43% of their mean size (mark 50%); the sign is right in 10, 11, 10, 9 and 10 of 11 (mark 80%). That passes.", "A ferroelectric cell's permittivity is that of one frozen domain. So a dopant or strain that makes it more polar can lower it here, and yet raise it at room temperature, by bringing the Curie point nearer. No such permittivity has a check against measurements.", "A finer k-mesh moved a soft mode's force constant by up to 0.1 eV/Å² in rutile, anatase and SrTiO₃, which is about 3% of a permittivity of 100, and 30% of one of 1,000. Equivalent axes can differ by as much. Four cases were repeated whole on finer meshes, which moved their gaps by under 1%.", "In the first 63 repeats in Quantum ESPRESSO, with other potentials, PBEsol's 1/ε differed by a median 3%. Soft crystals differed more: KTaO₃'s permittivity was about 330 here and 2,500 there, and BaO's 109 and 75.", "The learned potential slightly favours polar forms. Of the first 135 cells that were searched again from another seed, two ended lower, by 1 and 4 meV per formula unit. "], "static_permittivity_along_a_b_c": {"r²SCAN+rVV10": [15.9, 15.9, 16.3], "PBEsol": [16.7, 16.7, 18.0], "LDA": [15.6, 15.6, 16.8]}, "mean_static_permittivity": {"r²SCAN+rVV10": 16.0, "PBEsol": 17.1, "LDA": 16.0}, "principal_static_permittivities": {"r²SCAN+rVV10": [14.7, 16.3, 17.1], "PBEsol": [15.8, 17.5, 18.0], "LDA": [14.8, 16.4, 16.8]}, "optical_permittivity_along_a_b_c": {"PBEsol on the r²SCAN+rVV10 structure": [4.45, 4.45, 4.43], "PBEsol": [4.51, 4.51, 4.48], "LDA": [4.38, 4.38, 4.35]}, "along c (the most polarisable axis in PBEsol)": {"static_permittivity's_numerical_range": {"r²SCAN+rVV10": [16.0, 16.6], "PBEsol": [17.7, 18.4], "LDA": [16.5, 17.2]}, "permittivity_between_fields_of_±1_MV_per_cm": {"r²SCAN+rVV10": 16.3, "PBEsol": 18.0, "LDA": 16.7}, "polarisation_gained_in_each_field_uC_per_cm2": {"r²SCAN+rVV10": [1.36, 1.36], "PBEsol": [1.51, 1.51], "LDA": [1.39, 1.39]}, "energy_stored_in_each_field_J_per_cm3": {"r²SCAN+rVV10": [0.68, 0.68], "PBEsol": [0.76, 0.76], "LDA": [0.69, 0.69]}}, "soft_mode_along_a_b_c_per_cm": {"r²SCAN+rVV10": [151, 151, 149], "PBEsol": [151, 151, 120], "LDA": [158, 158, 147]}, "its_share_of_the_ions'_permittivity": {"r²SCAN+rVV10": [0.15, 0.15, 0.3], "PBEsol": [0.12, 0.12, 0.12], "LDA": [0.11, 0.11, 0.3]}, "the_cell's_lowest_and_highest_optical_vibration_per_cm": {"PBEsol": [94, 712]}, "gap_eV": {"r²SCAN+rVV10": 2.67, "PBEsol": 2.01, "LDA": 2.27, "HSE06": 3.63, "dielectric-dependent hybrid": 4.14}, "dielectric-dependent_hybrid's_share_of_exact_exchange": 0.225, "space_group": {"r²SCAN+rVV10": "Pnma", "PBEsol": "Pnma", "LDA": "Pnma"}, "a_b_c_A": {"r²SCAN+rVV10": [4.039, 4.039, 4.034], "PBEsol": [4.047, 4.047, 4.039], "LDA": [4.009, 4.009, 4.0]}, "angles_deg": {"r²SCAN+rVV10": [90.0, 90.0, 90.0], "PBEsol": [90.0, 90.0, 90.3], "LDA": [90.0, 90.0, 90.3]}, "volume_per_formula_unit_A3": {"r²SCAN+rVV10": 65.81, "PBEsol": 66.15, "LDA": 64.28}, "mean_polar_shift_of_Sn_along_a_b_c_A": {"r²SCAN+rVV10": [0.0, 0.0, 0.0], "PBEsol": [0.0, 0.0, 0.0], "LDA": [0.0, 0.0, 0.0]}, "mean_angle_at_the_anions_that_join_octahedra_deg": {"r²SCAN+rVV10": 157.9, "PBEsol": 155.8, "LDA": 155.6}, "what_explains_them_in_r²SCAN+rVV10": {"by_element": {"Sr": {"mean_bond_A": 2.672, "shortest_bond_A": 2.509, "coordination": 8.4, "largest_shift_A": 0.16, "mean_PBEsol_born_charge_along_a_b_c_e": [2.54, 2.54, 2.5]}, "Sn": {"mean_bond_A": 2.057, "shortest_bond_A": 2.056, "coordination": 6.0, "largest_shift_A": 0.0, "mean_PBEsol_born_charge_along_a_b_c_e": [4.28, 4.28, 4.29]}, "O": {"largest_shift_A": 0.4, "mean_PBEsol_born_charge_along_a_b_c_e": [-2.28, -2.28, -2.26]}}, "framework's_bonds": {"ideal": 24, "lost": 0, "new": 0}, "valence_edge": {"over_the_mean_potential_at_the_oxygen_cores_eV": 121.79, "elements'_shares": {"O": 0.95}}, "conduction_edge": {"over_the_mean_potential_at_the_oxygen_cores_eV": 124.46, "elements'_shares": {"O": 0.49, "Sn": 0.46}}}, "second_code": {"method": "PBEsol in Quantum ESPRESSO 7.5, with PseudoDojo's norm-conserving potentials at 100 Ry, on VASP's PBEsol structure and k-points. It has its own optical permittivity, Born charges and forces, with the ions free only along VASP's responses to fields. A negative inverse means that this structure is unstable there.", "1000_over_each_principal_static_permittivity": {"VASP": [55.5, 57.0, 63.4], "Quantum ESPRESSO": [54.3, 56.0, 62.6]}, "mean_optical_permittivity": {"VASP": 4.5, "Quantum ESPRESSO": 4.5}, "its_pressure_less_VASP's_GPa": 0.6}, "wholly_in_r²SCAN+rVV10": {"no_result": "The runs in finite fields, for r²SCAN+rVV10's own optical permittivity and Born charges, hadn't converged, since those charges were far from adding up to zero."}, "r²SCAN+rVV10_structure": {"cell_A": [[4.037, 4.037, 0.0], [4.041, -4.041, 0.0], [0.0, 0.0, -8.069]], "fractional_positions": {"Sr": "0.0055 0.9732 0.5000; 0.9945 0.0268 0.0000; 0.4945 0.4732 0.5000; 0.5055 0.5268 0.0000", "Sn": "0.0000 0.5000 0.7500; 0.0000 0.5000 0.2500; 0.5000 0.0000 0.7500; 0.5000 0.0000 0.2500", "O": "0.9320 0.5133 0.5000; 0.0680 0.4867 0.0000; 0.2169 0.2173 0.7142; 0.5680 0.0133 0.5000; 0.2169 0.2173 0.2858; 0.4320 0.9867 0.0000; 0.2831 0.7173 0.7142; 0.2831 0.7173 0.2858; 0.7169 0.2827 0.7858; 0.7831 0.7827 0.7858; 0.7169 0.2827 0.2142; 0.7831 0.7827 0.2142"}}, "run_times": ["a search with the learned potential PET-MAD, 4 runs (10 to 20 atoms): 30 to 66 s each on 16 vCPUs (AMD EPYC, Intel Xeon).", "PBEsol permittivity and Born charges by perturbation theory in Quantum ESPRESSO (20 atoms): 1,463 s on 16 vCPUs (AMD EPYC).", "PBEsol forces on displaced atoms in Quantum ESPRESSO, 3 runs (20 atoms): 309 to 355 s each on 16 vCPUs (AMD EPYC, Intel Xeon)."]}